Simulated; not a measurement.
{"material": "AlN with Mg on 4.17% of the cation sites and Sn on 4.17% of the cation sites, stress-free", "series": ["AlN with 2 Mg on cation sites and 2 X on cation sites, in a cell of 48 formula units, stress-free: the element X changes", "AlN with 2 X on cation sites and 2 Sn on cation sites, in a cell of 48 formula units, stress-free: the element X changes", "AlN with n Mg on cation sites and n Sn on cation sites, in a cell of 48 formula units, stress-free: the number n changes"], "method": "Plane-wave PAW DFT in our DFT code, with static nuclei, in a neutral periodic cell of 48 formula units, Al44Mg2Sn2N48. Structures were searched with the learned potential PET-MAD, which also proposed the steps, and relaxed on r²SCAN+rVV10's forces at the k-point (¼, ¼, ¼). Values in r²SCAN, PBEsol and LDA are each relaxed again in that functional, on its own lattice, and HSE06's are single points on the r²SCAN+rVV10 structures. Energies, gaps and charges are taken on four k-points that include Γ, after a search for lower electronic states, which also tries spin in the main method, and in the others if the gap is narrow. A gap is between the last filled and the first empty level there, a defect's included. The smooth cutoff is centred at 570 eV, or 510 eV in HSE06. The cell's size and c/a are free, and it keeps its hexagonal shape. The cations are in one fixed quasi-random arrangement. Coordinations are Hoppe's effective ones, with their weighted bond lengths. The dopants' and vacancies' sites aren't searched again in the reversed state, so it can differ in energy. Uniform reversal is a climbing elastic band on which the columns of atoms along c are held in step. The atoms are otherwise free. A barrier is its top over the starting state. That top wasn't tested for a second unstable direction, so a lower way may lie beside it. The polarisation is half the charge that a reversal moves along c, by Berry phases. Those phases, and the images' and the reversed state's energies, are at (¼, ¼, ¼). The steepest slope is the field along c at which the band's own path would run downhill throughout. Nothing is relaxed in a field, so it only estimates the intrinsic coercive field. Real films switch by nuclei and moving walls, at lower fields. The free path holds no atoms, and its barrier depends on the cell's size. It was searched with PET-MAD, on which its way between the saddles rests. The other methods have only the saddle that is highest in the main one.", "known_errors": ["The checks against measurements give mean differences, for r²SCAN+rVV10 unless another method is named. Our marks were set beforehand. A value's is in brackets, and changes between compositions or stresses have to be within 50% of their size, with 80% going the right way.", "The polarisation, against the remanent one of AlScN, AlBN, AlYN, AlGdN, GaScN and ZnMgO films: 7% off on 15 values (mark 10%); the changes are 37% off; 6 of 6 go the right way. This met our marks.", "The steepest slope of a uniform reversal's energy against its polarisation, in stress-free cells, against alloy films' coercive fields: 4.0 times as large on 9 values (mark 50%). This missed our marks. In clamped AlScN it's 6 times. Films switch by nuclei and moving walls.", "That slope's relative changes, against those of coercive fields: the changes are 39% off; 12 of 14 go the right way. This met our marks.", "Barriers have no measured values. Other dopants weren't checked, nor the effects of vacancies.", "VASP's r²SCAN+rVV10 differs by 1% on 6 barriers (of 228 meV per formula unit on average).", "In undoped crystals, on 24 barriers (of 409 meV per formula unit on average), the differences from the RPA are 3% for r²SCAN+rVV10, 4% for r²SCAN, 8% for PBEsol, 4% for LDA and 2% for HSE06.", "The free path is searched twice, the second time harder, and the lower sound one is kept. ", "Our DFT code warns that the Berry phases' mesh is coarse, but 2×2×4 k-points changed 7 polarisations by 0.2% at most.", "Another quasi-random arrangement of the dopants changed 12 uniform barriers by 4% on average, and 19 meV per formula unit at most."], "starting_state": {"r²SCAN+rVV10": {"a_A": 3.129, "c_A": 5.011, "c_over_a": 1.601, "mean_u": 0.3818, "least_and_most_buckling_of_a_column_A": [0.51, 0.62], "volume_per_cation_site_A3": 21.25, "by_element": {"Al": {"coordination": 4.0, "bond_A": 1.892, "bader_charge_e": 2.5}, "Mg": {"coordination": 4.0, "bond_A": 2.036, "bader_charge_e": 1.69}, "Sn": {"coordination": 4.0, "bond_A": 2.039, "bader_charge_e": 2.04}, "N": {"coordination": 3.9, "bond_A": 1.9, "bader_charge_e": -2.45}}}, "gap_eV": {"r²SCAN+rVV10": 3.88, "HSE06": 4.71}}, "uniform_reversal": {"by the layered hexagonal structure": {"motion": "Each buckled layer flattens, and buckles the other way.", "barrier_meV_per_formula_unit": {"r²SCAN+rVV10": 227.2, "r²SCAN": 236.2, "PBEsol": 197.1, "LDA": 196.6, "HSE06": 225.8}, "polarisation_uC_per_cm2": {"r²SCAN+rVV10": 132.7, "r²SCAN": 132.5, "PBEsol": 131.7, "LDA": 133.8}, "steepest_slope_as_a_field_there_and_back_MV_per_cm": {"r²SCAN+rVV10": [30.2, 30.2], "r²SCAN": [30.9, 30.8], "PBEsol": [26.5, 26.5], "LDA": [27.1, 27.0]}, "reversed_state's_energy_meV_per_formula_unit": {"r²SCAN+rVV10": 2.2, "r²SCAN": 2.1, "PBEsol": 2.3, "LDA": 2.4}, "r²SCAN+rVV10": {"anions'_mean_travel_against_the_cations_A": 1.184, "effective_charge_of_an_anion_over_that_travel_e": -2.97, "images": {"charge_switched_uC_per_cm2": [0.0, 8.4, 21.6, 41.2, 69.0, 104.9, 135.4, 162.6, 198.1, 225.2, 244.3, 257.0, 265.4], "energy_meV_per_formula_unit": [0.0, 17.8, 69.2, 140.6, 203.4, 225.7, 223.5, 227.5, 203.3, 139.5, 69.3, 20.0, 2.2], "largest_force_left_eV_per_A": 0.06}}, "top": {"r²SCAN+rVV10": {"a_A": 3.295, "c_A": 4.269, "c_over_a": 1.296, "mean_u": 0.525, "least_and_most_buckling_of_a_column_A": [-0.11, -0.09], "volume_per_cation_site_A3": 20.07, "by_element": {"Al": {"coordination": 4.3, "bond_A": 1.933, "bader_charge_e": 2.52}, "Mg": {"coordination": 4.7, "bond_A": 2.07, "bader_charge_e": 1.71}, "Sn": {"coordination": 4.8, "bond_A": 2.067, "bader_charge_e": 2.19}, "N": {"coordination": 4.3, "bond_A": 1.942, "bader_charge_e": -2.48}}}, "gap_eV": {"r²SCAN+rVV10": 3.2, "HSE06": 3.98}}}}, "lowest_free_path_found": {"search": "PET-MAD relaxed 10 paths, towards 1 reversed state. The one that was kept, by its r²SCAN+rVV10 top, began as the route by the layered hexagonal structure, taken by single columns. It has 22 high summits in PET-MAD, of which r²SCAN+rVV10 refined 1.", "barrier_meV_per_formula_unit": {"r²SCAN+rVV10": 86.8, "r²SCAN": 83.1, "PBEsol": 84.8, "LDA": 88.4, "HSE06": 83.7}, "r²SCAN+rVV10": {"barrier_eV_per_cell": 4.17, "barrier_over_the_lowest_uniform_one": 0.38, "columns_at_the_top": {"under a fifth of the way": 14, "on their way": 1, "over four fifths of the way": 9}}, "top": {"r²SCAN+rVV10": {"a_A": 3.138, "c_A": 5.082, "c_over_a": 1.62, "mean_u": 0.4767, "least_and_most_buckling_of_a_column_A": [-0.66, 0.66], "volume_per_cation_site_A3": 21.67, "by_element": {"Al": {"coordination": 3.9, "bond_A": 1.887, "bader_charge_e": 2.5}, "Mg": {"coordination": 4.0, "bond_A": 2.044, "bader_charge_e": 1.69}, "Sn": {"coordination": 4.0, "bond_A": 2.039, "bader_charge_e": 2.05}, "N": {"coordination": 3.9, "bond_A": 1.895, "bader_charge_e": -2.45}}}, "gap_eV": {"r²SCAN+rVV10": 3.66, "HSE06": 4.47}}}, "changes": {"from": "AlN, stress-free", "the barrier to uniform reversal by the layered hexagonal structure, in meV per formula unit": {"r²SCAN+rVV10": 1.0, "r²SCAN": 1.4, "PBEsol": 2.6, "LDA": 2.5, "HSE06": 2.2, "methods_agree_on_the_sign": "too close to tell"}, "the barrier on the lowest free path found, in meV per formula unit": {"r²SCAN+rVV10": -8.2, "r²SCAN": -8.3, "PBEsol": -7.7, "LDA": -7.6, "HSE06": -8.3, "methods_agree_on_the_sign": "yes"}, "the polarisation that reverses by the layered hexagonal structure, in μC/cm²": {"r²SCAN+rVV10": -2.3, "r²SCAN": -2.2, "PBEsol": -2.1, "LDA": -2.2, "methods_agree_on_the_sign": "yes"}}, "r²SCAN+rVV10_structure_at_the_top_by_the_layered_hexagonal_structure": {"cell_A": [[9.884, 0.0, 0.0], [0.0, 11.414, 0.0], [0.0, 0.0, 8.539]], "fractional_positions": {"Al": "0.0012 0.0005 0.9656; 0.1675 0.2474 0.9654; 0.9999 0.1671 0.2121; 0.1636 0.4152 0.2046; 0.9986 0.0010 0.4628; 0.1641 0.2486 0.4629; 0.0003 0.1664 0.7162; 0.1604 0.4144 0.7246; 0.9974 0.5004 0.9648; 0.1635 0.7537 0.9648; 0.0027 0.6660 0.2126; 0.1665 0.9182 0.2182; 0.9963 0.4998 0.4635; 0.1620 0.7520 0.4636; 0.0020 0.6651 0.7158; 0.1650 0.9181 0.7097; 0.3318 0.0006 0.9662; 0.4996 0.2455 0.9594; 0.3333 0.1667 0.2179; 0.5025 0.4108 0.2081; 0.5016 0.2460 0.4680; 0.3321 0.1646 0.7097; 0.3342 0.4995 0.9571; 0.4992 0.7545 0.9540; 0.3298 0.6689 0.2043; 0.4979 0.9210 0.2176; 0.4990 0.7551 0.4752; 0.3286 0.6719 0.7244; 0.5002 0.9215 0.7106; 0.6669 0.9996 0.9656; 0.8329 0.2482 0.9637; 0.6671 0.1660 0.2139; 0.8353 0.4125 0.2133; 0.6694 0.9995 0.4629; 0.8342 0.2478 0.4646; 0.6677 0.1636 0.7144; 0.8372 0.4145 0.7149; 0.6684 0.4971 0.9499; 0.8368 0.7530 0.9537; 0.8355 0.9203 0.2134; 0.6718 0.4960 0.4783; 0.8390 0.7539 0.4753; 0.6689 0.6682 0.7105; 0.8347 0.9206 0.7148", "Mg": "0.3318 0.0007 0.4637; 0.5020 0.4115 0.7199", "Sn": "0.3333 0.4993 0.4719; 0.6675 0.6667 0.2182", "N": "0.9994 0.0023 0.2247; 0.1647 0.2514 0.2239; 0.9998 0.1660 0.4772; 0.1543 0.4125 0.4798; 0.0000 0.0015 0.7290; 0.1656 0.2493 0.7297; 0.9994 0.1669 0.9763; 0.1657 0.4169 0.9747; 0.9991 0.5003 0.2235; 0.1660 0.7487 0.2237; 0.0007 0.6638 0.4782; 0.1545 0.9123 0.4740; 0.9986 0.5001 0.7302; 0.1631 0.7524 0.7302; 0.9981 0.6669 0.9755; 0.1645 0.9168 0.9801; 0.3323 0.0006 0.2183; 0.5013 0.2472 0.2262; 0.3311 0.1778 0.4744; 0.5105 0.4112 0.4713; 0.3310 0.9987 0.7336; 0.5008 0.2363 0.7271; 0.3324 0.1676 0.9795; 0.5014 0.4164 0.9797; 0.3325 0.5009 0.2210; 0.4896 0.7542 0.2303; 0.3311 0.6776 0.4824; 0.5108 0.9152 0.4774; 0.3215 0.5054 0.7305; 0.5007 0.7510 0.7243; 0.3338 0.6686 0.9718; 0.5012 0.9167 0.9769; 0.6681 0.9991 0.2241; 0.8341 0.2487 0.2267; 0.6694 0.1647 0.4750; 0.8363 0.4138 0.4769; 0.6690 0.9992 0.7296; 0.8334 0.2491 0.7267; 0.6683 0.1656 0.9783; 0.8330 0.4152 0.9767; 0.6692 0.4905 0.2318; 0.8444 0.7557 0.2328; 0.6678 0.6669 0.4801; 0.8344 0.9187 0.4776; 0.6786 0.5049 0.7225; 0.8356 0.7522 0.7214; 0.6679 0.6679 0.9695; 0.8343 0.9160 0.9761"}}, "run_times": ["one route's r²SCAN+rVV10 relaxations and elastic bands in our DFT code, with starts and steps from PET-MAD (96 atoms): 988 s on 8 vCPUs (AMD EPYC).", "a search for paths with PET-MAD, and its r²SCAN+rVV10 saddles in our DFT code, 2 runs (96 atoms): 3,198 to 5,211 s each on 16 vCPUs (AMD EPYC, Intel Xeon).", "r²SCAN+rVV10 single points in our DFT code, with a search for lower electronic states and Bader charges (96 atoms): 373 s on 8 vCPUs (AMD EPYC).", "the phases, bands and saddle relaxed again in r²SCAN, in our DFT code, with steps from PET-MAD (96 atoms): 661 s on 8 vCPUs (Intel Xeon).", "r²SCAN single points in our DFT code, with a search for lower electronic states (96 atoms): 185 s on 8 vCPUs (Intel Xeon).", "the phases, bands and saddle relaxed again in PBEsol, in our DFT code, with steps from PET-MAD (96 atoms): 366 s on 8 vCPUs (AMD EPYC).", "PBEsol single points in our DFT code, with a search for lower electronic states (96 atoms): 67 s on 8 vCPUs (AMD EPYC).", "the phases, bands and saddle relaxed again in LDA, in our DFT code, with steps from PET-MAD (96 atoms): 343 s on 8 vCPUs (Intel Xeon).", "LDA single points in our DFT code, with a search for lower electronic states (96 atoms): 74 s on 8 vCPUs (AMD EPYC).", "HSE06 single points in our DFT code, with a search for lower electronic states (96 atoms): 33 s on one H100.", "r²SCAN+rVV10 single points in our DFT code, with a search for lower electronic states and Berry phases (96 atoms): 123 s on 8 vCPUs (AMD EPYC).", "r²SCAN single points in our DFT code, with a search for lower electronic states and Berry phases (96 atoms): 407 s on 8 vCPUs (Intel Xeon).", "PBEsol single points in our DFT code, with a search for lower electronic states and Berry phases (96 atoms): 260 s on 8 vCPUs (Intel Xeon).", "LDA single points in our DFT code, with a search for lower electronic states and Berry phases (96 atoms): 110 s on 8 vCPUs (AMD EPYC)."]}